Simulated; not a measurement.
{"formula": "TaNiRuRh", "space_group": "Pmmm", "property": "optical response and colour of a metal", "method": {"name": "r²SCAN", "program": "dft", "known_error": "In our tests on 21 metals, its reflectance near 633 nm missed the measured one by 4 percentage points in the median, but by 19 to 28 in copper, TiN and AuAl₂, and in an earlier test by 38 in VN."}, "notes": ["The spectrum is that of independent particles, without local fields or spin–orbit coupling. The free electrons' damping isn't calculated, but taken as 0.1 eV. The transitions between bands are smeared by 0.1 eV, and their lifetimes, which would smooth peaks and dips, are left out.", "A reflectance is a flat surface's at normal incidence, and the colour is that of its mirror reflection in daylight. They and ε are means over polarisations. The film is free-standing and has that mean ε, and the sunlight is AM1.5G. The sphere is far smaller than the wavelength, and a value for a range is a mean over photon energy. The dip is the lowest clear local minimum from 390 to 750 nm, and its place is only rough.", "These are the figures of the magnetic order that is given, and can change much with that order. The plasma energy and colour can be far off if the moments are false.", "The lowest plasmon is taken as the first energy at which ε₁ rises through zero with an ε₂ under 2, or under 5 if that zero is sharp. The strongest peak of energy loss can lie far higher. Over 8 eV ε₁ often grazes zero, so the plasmon can be many eV wide, and another zero could have counted. Its energy hasn't been tested against measurement."], "caution": "The crystal's structure or ground state is in some doubt; see the notes after the results.", "values": {"unscreened_plasma_energy_of_free_electrons_eV": 5.09, "least_unscreened_plasma_energy_over_polarisations_eV": 4.28, "polarisation_of_plasmon_and_onset": "along c", "lowest_plasmon_eV": 9.8, "interband_onset_eV": null, "reflectance_percent": {"450 nm": 63, "550 nm": 63, "633 nm": 61, "650 nm": 60}, "permittivity_at_633_nm": {"ε1": 13, "ε2": 40}, "dip_in_reflectance": {"wavelength_nm": 720, "reflectance_percent": 58}, "interband_ε2": {"0.5 eV": 44, "0.75 eV": 38, "1 eV": 40, "1.25 eV": 34, "1.5 eV": 35, "2 eV": 39, "3 eV": 25, "5 eV": 10}, "colour_CIELAB": {"L*": 83, "a*": -2, "b*": 0, "C*": 2}, "sunlight_absorbed_by_an_opaque_piece_percent": 38, "daylight_through_a_10_nm_film_percent": 9, "width_of_hyperbolic_range_eV": 0.0, "absorption_of_a_small_sphere_in_water_um2_per_um3": {"400 to 700 nm": 7.6, "700 to 1350 nm": 3.4}, "mean_interband_ε2_from_800_to_2500_nm": 37}, "structure": {"cell": {"a": 3.674, "b": 3.82, "c": 3.903}, "sites": [["Ta", "1a", 0, 0, 0], ["Ni", "1g", 0, 0.5, 0.5], ["Ru", "1f", 0.5, 0.5, 0], ["Rh", "1d", 0.5, 0, 0.5]], "relaxed_in": "r²SCAN", "starting_structure": "a calculated one from the Alexandria database"}, "ground_state": {"method": "r²SCAN", "program": "dft", "energy_above_hull_meV_per_atom": 20, "magnetic_order": "ferromagnetic", "kind_of_order_is_decided_in_this_method": false}, "notes_on_the_results": {"notes": ["The free electrons' plasma energy is 5.09 eV (4.3 along a, 5.0 along b and 5.9 along c). The plasmon is given for light polarised along c, where the crystal conducts best. That polarisation's ε₁ first rises through zero at 1.33 eV, but with an ε₂ of 27 that is too damped to count as a plasmon. The lowest zero that is sharp, or has little loss, is the plasmon at 9.80 eV.", "Up to 8 eV, the mean ε₂ of the transitions between bands has a local peak of 43 at 2.3 eV. For light polarised along c, the ε₂ of the transitions between bands is already over 1 at 0.3 eV, the lowest energy that is looked at, so no onset is given. A clear window, in which it stays under 1 just above the plasmon, is looked for only where the plasmon lies under 5 eV.", "At 633 nm, depending on the polarisation, it reflects 62% along a, 60% along b and 60% along c, a contrast of 3 points by the unrounded values.", "The absorption of a small sphere of it in water has no strong, clear peak between 0.5 and 5 eV, but rises to 40 μm² per μm³ by 5 eV. The sphere's plasmon needs ε₁ near −3.5 and a small ε₂.", "From 0.66 eV to 1.33 eV, ε₁ is negative for one polarisation and positive for another, and that is the widest of several such stretches. But to count as hyperbolic it has to be larger in size than ε₂ in both, and no such range is 0.05 eV wide. Within that stretch it comes nearest at 0.85 eV, where ε is 16 + 35i along a, 10 + 49i along b and −20 + 44i along c.", "The remaining notes are on the crystal's structure and ground state.", "DFT often gives a metal weak moments that the real one lacks, so this one's may not be real."]}, "run_times": {"this_property": ["r²SCAN single point with independent-particle optics (4 atoms, 3,744 k-points, 1,872-point k-mesh for the optics, 71 bands, k·p interpolation between the k-points, spin-polarised): 62 s on 16 vCPUs (AMD EPYC)."]}}